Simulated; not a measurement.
{"formula": "Pb5Zr4TiO15", "space_group": "Cm", "property": "point defect", "of": {"defect": "Tl on Pb's site", "site": ["Pb", "2a", -0.0019, 0, 0.7963]}, "method": {"name": "r²SCAN supercell at one k-point, searched from several starting structures in PBEsol, corrected for its size, and set against HSE06's band edges", "program": "VASP 6.6.1, with our DFT code for the band edges and the permittivity, and pydefect 0.10.1 for the correction", "known_error": "Twenty-four acceptors' levels were 0.26 eV from measured ones on average, and mostly too deep; formation energies were 0.5 eV off for Schottky and Frenkel pairs, nearly all in halides, and a like calculation of neutral oxygen vacancies was 0.8 eV off."}, "notes": ["Charges from +1 to −1 were calculated, in a supercell of 125 atoms whose images lie 9.3 Å apart. There, at one mean-value k-point, away from Γ, VASP relaxed eleven defect structures with PBEsol, and then, with r²SCAN, the best at each charge that the defect held. A relaxation stops, often at its first step in the second functional, once it is predicted to gain under 4 meV more in the first or 8 meV in the second, and that gain is counted. One that runs out of steps may have up to 50 meV left. The size correction (after Kumagai and Oba) uses a static permittivity of 22 to 62 by axis. Of three sites it is on the one that is lowest at a charge of −1, by 0.04 and 0.29 eV in PBEsol. Its other charges were started only there, and on another site its levels may differ. Of the five sites that Pb has, only three were calculated.", "Spin–orbit coupling is left out, and could move a level in the 6p shell of Tl by half an eV or more, though hardly one in its 6s shell.", "Only the nearest neighbours are listed, so longer bonds may be left out. In such a compound of Pb and Ti, HSE06's gap may be too wide as well as too narrow, and the levels' depths err with it. The edges' error also passes into the formation energies of charged states, and of those with a shallow or localised carrier.", "The remaining notes are on the crystal's structure and ground state.", "In a wide-gap oxide of Ti, V, Nb, Ta, Mo or W, the gap in r²SCAN is typically 0 to 15% below the measured edge of absorption, by our tests.", "With spin–orbit coupling a gap in r²SCAN is usually too narrow, so it needn't be nearer the real one than the gap without."], "caution": "Some of these results are doubtful; see the notes after them.", "structure": {"cell": {"a": 5.959, "b": 5.865, "c": 20.567, "beta": 90.74}, "sites": [["Pb", "2a", 0, 0, 0], ["Pb", "2a", 0.0004, 0, 0.204], ["Pb", "2a", -0.0019, 0, 0.7963], ["Pb", "2a", -0.0017, 0, 0.408], ["Pb", "2a", 0.9945, 0, 0.5936], ["Zr", "2a", 0.4425, 0, 0.704], ["Zr", "2a", 0.4457, 0, 0.315], ["Zr", "2a", 0.4443, 0, 0.9077], ["Zr", "2a", 0.4455, 0, 0.1115], ["Ti", "2a", 0.468, 0, 0.5099], ["O", "2a", 0.3956, 0, 0.6049], ["O", "2a", 0.4003, 0, 0.0126], ["O", "2a", 0.4, 0, 0.421], ["O", "2a", 0.3993, 0, 0.8088], ["O", "2a", 0.402, 0, 0.2165], ["O", "4b", 0.1554, 0.2525, 0.5147], ["O", "4b", 0.1613, 0.2368, 0.7122], ["O", "4b", 0.1637, 0.2364, 0.1196], ["O", "4b", 0.1655, 0.2375, 0.3231], ["O", "4b", 0.1624, 0.2363, 0.9157]], "relaxed_in": "r²SCAN", "starting_structure": "a calculated one from the Materials Project"}, "values": {"host_band_gap_eV": 3.99, "stable_charges": [1, -1], "further_charges_may_be_stable": true, "transition_levels": [{"charges": "+1/-1", "above_valence_band_eV": 0.74, "below_conduction_band_eV": 3.25}], "formation_energy_with_fermi_level_at_valence_band_top_eV": {"+1": 0.31, "-1": 1.79}, "formation_energy_with_fermi_level_in_mid_gap_eV": -0.2, "growth_for_these_energies": {"favours_the_defect": "most", "chemical_potentials_from_elements_at_0_K_eV": {"Tl": -0.57, "Pb": -1.4}, "in_equilibrium_with": ["the phases into which the crystal would decompose, in its place", "O₂ gas at 1000 K and 1 bar", "solid PbO from the Materials Project", "solid PbTiO₃ from the Materials Project", "solid Tl₂TiO₃ from the Materials Project"]}}, "ground_state": {"method": "r²SCAN", "program": "our DFT code", "energy_above_hull_meV_per_atom": 34, "magnetic_order": "none"}, "notes_on_the_results": {"notes": ["Aligned by the mean electrostatic potential, HSE06's valence-band top lies 0.44 eV below r²SCAN's, and its conduction-band bottom 0.24 eV above r²SCAN's, whose gap is 3.31 eV with the supercell's settings. These values leave out spin–orbit coupling, which narrows the ground state's gap by 0.20 eV. Unless it is said below, a deep level stays put while those edges move, so its depth changes by that edge's shift.", "The level (+1/−1) takes more than one electron at once, but there the charge 0 lies 0.09 eV higher with its hole self-trapped (and its self-interaction taken out), so near that a negative U isn't shown.", "At a charge of −1, it has 12 O at 2.80 to 3.32 Å, where Pb had 9 O at 2.40 to 3.05 Å, and lies 0.3 Å off the site. At a charge of +1, it has 5 O at 2.25 to 2.34 Å, where Pb had 3 O at 2.40 to 2.43 Å, and lies 0.5 Å off the site.", "These energies put the crystal 34 meV per atom above its competing phases of other formulas, so it is taken as level with them, which narrows the chemical potentials' range or fixes them.", "The following capture's numbers are only for information, and aren't settled, since one of its two states is never stable. At a charge of 0 the defect can capture an electron from the conduction-band bottom, which frees 3.34 eV. The atoms then move, by 5.9 amu^½ Å in mass-weighted distance, and give 0.98 eV to phonons, so the emission peaks at 2.36 eV. Of that relaxation, 0.18 eV is the correction for the cell's size, mostly for the ions' polarisation beyond it. The motion and its forces are only those within the cell. By the forces that set off that motion, the phonons' mean energy is 47 meV, and so the Huang–Rhys factor is 21. That makes the band 0.50 eV wide at half its height in the cold, and 0.59 eV at 300 K. The two states' parabolas cross 1.4 eV up, which is the classical barrier to capture without light. Any error in HSE06's gap passes into these energies. This capture is at the level (0/−1), 0.65 eV above the valence-band top and 3.34 eV below the conduction-band bottom. That isn't among the levels above, since the state at a charge of 0 misses being stable by 0.09 eV where it comes nearest. In that state the hole traps itself. 49% of its orbital is on one Tl, with 21% in all on three O nearby. The Tl's 9 bonds to O, of 2.80 to 3.05 Å, change by between −0.39 and +0.08 Å. The Tl moves 0.38 Å relative to those neighbours.", "With the Fermi level at the valence-band top, the formation energy is 1.14 eV at a charge of 0. By these runs that charge is never stable.", "O₂ is taken as no richer than at 1000 K and 1 bar, and all else is at 0 K. With the Fermi level less than 2.20 eV below the conduction-band bottom its energy is below zero, so it would form until it had pushed the Fermi level back."]}, "run_times": {"this_property": ["Our DFT code, r²SCAN single point (25 atoms, 32 k-points): 38 s on 4 vCPUs (Intel Xeon Platinum 8259CL).", "Our DFT code, HSE06 single point with band energies (25 atoms, 25 k-points, bands at 4 k-points): 3.2 min on 16 vCPUs (AMD EPYC).", "Our DFT code, r²SCAN single point with band energies (25 atoms, 50 k-points, bands at 4 k-points): 32 s on 4 vCPUs (Intel Xeon 6975P-C).", "Our DFT code, r²SCAN DFPT Γ-point phonons, permittivity and Born charges with their ground state (25 atoms, 32 k-points, further k-points of its own for the field's response): 6.8 min on 4 vCPUs (Intel Xeon 6975P-C).", "pydefect, finite-size charge corrections, 17 runs: 3 to 10 s each on 4 vCPUs, summing to 73 s.", "Its runs, timed or not, include those on the perfect crystal, and any on an element, but not those behind its hull of competing phases."]}}